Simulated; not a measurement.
{"formula": "Zr2Rh2Cu2InAl", "space_group": "P-4m2", "property": "Bader charges", "method": {"name": "r²SCAN, with Bader's analysis of the density", "program": "our DFT code", "known_error": "In our tests on over 100 crystals, our DFT code's and VASP's mean charges of an element differed by 0.01 e in the median, and by about 0.3 e at most, in perchlorates, where our DFT code's match a calculation with all the electrons."}, "notes": ["A Bader charge is not an oxidation state: in a salt it's usually smaller, and in an alloy it also counts how the atoms share the space.", "Our own script averages the atoms' charges, and gives any maximum of the density on a bond between two like atoms of a non-metal or metalloid to those atoms.", "Electrons between the atoms, as in an electride, count as an atom's unless the density has a maximum there."], "values": {"mean_charges_e": {"Zr": 1.6, "Rh": -1.73, "Cu": -0.6, "In": 0.1, "Al": 1.35}, "mean_basin_volumes_Å3": {"Zr": 13.3, "Rh": 22.2, "Cu": 15.3, "In": 17.9, "Al": 9.1}}, "structure": {"cell": {"a": 4.482, "c": 6.411}, "sites": [["Zr", "1a", 0, 0, 0], ["Zr", "1c", 0.5, 0.5, 0.5], ["Rh", "2g", 0, 0.5, 0.2673], ["Cu", "2g", 0, 0.5, 0.7343], ["In", "1b", 0.5, 0.5, 0], ["Al", "1d", 0, 0, 0.5]], "relaxed_in": "r²SCAN", "starting_structure": "a calculated one from the Open Quantum Materials Database"}, "ground_state": {"method": "r²SCAN", "program": "our DFT code", "energy_above_hull_meV_per_atom": 72, "magnetic_order": "none"}, "run_times": {"this_property": ["Our DFT code, r²SCAN single point with Bader charges (8 atoms, 640 k-points): 34 s on 4 vCPUs (AMD EPYC)."]}}